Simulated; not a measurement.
{"series": "Ions by the loss of X from Al(NMe3)X3, in the gas", "what_changes": "the ligand X", "about": "These values are gathered from the members' own records, and the series may have further members that aren't given here. A pair of members is compared in the methods that have both. The methods disagree on it if two put it in opposite orders, each by more than any stated margin, and it's otherwise too close to tell if one is within that margin. Signs are counted likewise. A percentage is null where the mean size is within the margin. Agreement between methods doesn't show that they're right.", "quantities": [{"quantity": "the threshold at 0 K of dissociative attachment, with the electron on what is lost, in eV", "methods_and_checks": ["A threshold is the least energy that an electron has to bring for the parts at rest, with no barrier or resonance calculated, and a negative one means that the step gives out energy. Single points in PySCF, in a triple-zeta basis with diffuse functions (quadruple zeta for CCSD(T)), on ωB97X-D3(BJ) structures, with a shared spin–orbit shift and, unless the value is vertical, zero-point energy. A member may never have been made. Each ion has the lowest form that any start reached. Other isomers weren't searched for, and may lie lower. Thresholds of attachment aren't checked against measurements."], "members": [{"member": "e⁻ + AlH3(NMe3) → AlH2(NMe3) + H⁻ (X = H)", "ωB97M-V": 3.11, "PBE0-D3(BJ)": 2.96, "r²SCAN-D4": 2.9, "B2GP-PLYP-D3(BJ)": 3.19, "CCSD(T)": 3.04}, {"member": "e⁻ + AlMe3(NMe3) → AlMe2(NMe3) + CH3⁻ (X = Me)", "ωB97M-V": 3.79, "PBE0-D3(BJ)": 3.59, "r²SCAN-D4": 3.52, "B2GP-PLYP-D3(BJ)": 3.68, "CCSD(T)": 3.63}, {"member": "e⁻ + AlCl3(NMe3) → AlCl2(NMe3) + Cl⁻ (X = Cl)", "ωB97M-V": 1.95, "PBE0-D3(BJ)": 1.74, "r²SCAN-D4": 1.72, "B2GP-PLYP-D3(BJ)": 1.87, "CCSD(T)": 1.89}], "agreement": {"margin": 0.05, "all methods": {"on_each_member's_sign": {"agree": 3, "disagree": 0}, "on_each_pair's_order": {"agree": 3, "disagree": 0}}, "PBE0-D3(BJ) against ωB97M-V": {"on_each_member's_sign": {"agree": 3, "disagree": 0}, "on_each_pair's_order": {"agree": 3, "disagree": 0}, "mean_difference": -0.187, "mean_absolute_difference_as_percent_of_the_mean_size": 6.3, "mean_absolute_difference_in_changes_between_members_as_percent_of_their_mean_size": 3.3}, "r²SCAN-D4 against ωB97M-V": {"on_each_member's_sign": {"agree": 3, "disagree": 0}, "on_each_pair's_order": {"agree": 3, "disagree": 0}, "mean_difference": -0.237, "mean_absolute_difference_as_percent_of_the_mean_size": 8.0, "mean_absolute_difference_in_changes_between_members_as_percent_of_their_mean_size": 3.3}, "B2GP-PLYP-D3(BJ) against ωB97M-V": {"on_each_member's_sign": {"agree": 3, "disagree": 0}, "on_each_pair's_order": {"agree": 3, "disagree": 0}, "mean_difference": -0.0367, "mean_absolute_difference_as_percent_of_the_mean_size": 3.1, "mean_absolute_difference_in_changes_between_members_as_percent_of_their_mean_size": 10.3}, "CCSD(T) against ωB97M-V": {"on_each_member's_sign": {"agree": 3, "disagree": 0}, "on_each_pair's_order": {"agree": 3, "disagree": 0}, "mean_difference": -0.0967, "mean_absolute_difference_as_percent_of_the_mean_size": 3.3, "mean_absolute_difference_in_changes_between_members_as_percent_of_their_mean_size": 5.4}}}, {"quantity": "the threshold at 0 K of dissociative ionisation, in eV", "methods_and_checks": ["A threshold is the least energy that an electron has to bring for the parts at rest, with no barrier or resonance calculated, and a negative one means that the step gives out energy. Single points in PySCF, in a triple-zeta basis with diffuse functions (quadruple zeta for CCSD(T)), on ωB97X-D3(BJ) structures, with a shared spin–orbit shift and, unless the value is vertical, zero-point energy. A member may never have been made. Each ion has the lowest form that any start reached. Other isomers weren't searched for, and may lie lower. The check that follows covers only the members that are marked as within it. On 16 measured thresholds of dissociative ionisation (of halomethanes, three hydrides and three carbonyls), ωB97M-V is off by a mean of 0.25 eV (2.1%), which passes the limit of 3% that was set beforehand, as do its trends."], "members": [{"member": "e⁻ + AlH3(NMe3) → AlH2(NMe3)⁺ + H + 2 e⁻ (X = H)", "ωB97M-V": 8.94, "PBE0-D3(BJ)": 8.86, "r²SCAN-D4": 8.96, "B2GP-PLYP-D3(BJ)": 8.84, "CCSD(T)": 8.99}, {"member": "e⁻ + AlMe3(NMe3) → AlMe2(NMe3)⁺ + CH3 + 2 e⁻ (X = Me)", "ωB97M-V": 8.32, "PBE0-D3(BJ)": 8.23, "r²SCAN-D4": 8.15, "B2GP-PLYP-D3(BJ)": 8.21, "CCSD(T)": 8.37}, {"member": "e⁻ + AlCl3(NMe3) → AlCl2(NMe3)⁺ + Cl + 2 e⁻ (X = Cl)", "ωB97M-V": 11.19, "PBE0-D3(BJ)": 11.14, "r²SCAN-D4": 11.19, "B2GP-PLYP-D3(BJ)": 11.12, "CCSD(T)": 11.2}], "agreement": {"margin": 0.05, "all methods": {"on_each_member's_sign": {"agree": 3, "disagree": 0}, "on_each_pair's_order": {"agree": 3, "disagree": 0}}, "PBE0-D3(BJ) against ωB97M-V": {"on_each_member's_sign": {"agree": 3, "disagree": 0}, "on_each_pair's_order": {"agree": 3, "disagree": 0}, "mean_difference": -0.0733, "mean_absolute_difference_as_percent_of_the_mean_size": 0.8, "mean_absolute_difference_in_changes_between_members_as_percent_of_their_mean_size": 1.4}, "r²SCAN-D4 against ωB97M-V": {"on_each_member's_sign": {"agree": 3, "disagree": 0}, "on_each_pair's_order": {"agree": 3, "disagree": 0}, "mean_difference": -0.05, "mean_absolute_difference_as_percent_of_the_mean_size": 0.7, "mean_absolute_difference_in_changes_between_members_as_percent_of_their_mean_size": 6.6}, "B2GP-PLYP-D3(BJ) against ωB97M-V": {"on_each_member's_sign": {"agree": 3, "disagree": 0}, "on_each_pair's_order": {"agree": 3, "disagree": 0}, "mean_difference": -0.0933, "mean_absolute_difference_as_percent_of_the_mean_size": 1.0, "mean_absolute_difference_in_changes_between_members_as_percent_of_their_mean_size": 1.4}, "CCSD(T) against ωB97M-V": {"on_each_member's_sign": {"agree": 3, "disagree": 0}, "on_each_pair's_order": {"agree": 3, "disagree": 0}, "mean_difference": 0.0367, "mean_absolute_difference_as_percent_of_the_mean_size": 0.4, "mean_absolute_difference_in_changes_between_members_as_percent_of_their_mean_size": 1.4}}}, {"quantity": "the threshold at 0 K of dissociative attachment, with the electron on what remains, in eV", "methods_and_checks": ["A threshold is the least energy that an electron has to bring for the parts at rest, with no barrier or resonance calculated, and a negative one means that the step gives out energy. Single points in PySCF, in a triple-zeta basis with diffuse functions (quadruple zeta for CCSD(T)), on ωB97X-D3(BJ) structures, with a shared spin–orbit shift and, unless the value is vertical, zero-point energy. A member may never have been made. Each ion has the lowest form that any start reached. Other isomers weren't searched for, and may lie lower. Thresholds of attachment aren't checked against measurements."], "members": [{"member": "e⁻ + AlH3(NMe3) → AlH2(NMe3)⁻ + H (X = H)", "note": "In ωB97M-V the form found of AlH2(NMe3)⁻ lies 1.20 eV above AlH(NMe2)⁻ and CH4, which were calculated separately, so it's at best metastable, and a loose complex of those would be lower.", "ωB97M-V": 3.51, "PBE0-D3(BJ)": 3.36, "r²SCAN-D4": 3.45, "B2GP-PLYP-D3(BJ)": 3.59, "CCSD(T)": 3.51}, {"member": "e⁻ + AlMe3(NMe3) → AlMe2(NMe3)⁻ + CH3 (X = Me)", "note": "In ωB97M-V the form found of AlMe2(NMe3)⁻ lies 0.88 eV above AlMe(NMe2)⁻ and C2H6, which were calculated separately, so it's at best metastable, and a loose complex of those would be lower.", "ωB97M-V": 3.62, "PBE0-D3(BJ)": 3.48, "r²SCAN-D4": 3.4, "B2GP-PLYP-D3(BJ)": 3.59, "CCSD(T)": 3.53}, {"member": "e⁻ + AlCl3(NMe3) → AlCl2(NMe3)⁻ + Cl (X = Cl)", "ωB97M-V": 4.1, "PBE0-D3(BJ)": 4.09, "r²SCAN-D4": 4.25, "B2GP-PLYP-D3(BJ)": 4.22, "CCSD(T)": 4.19}], "agreement": {"margin": 0.05, "all methods": {"on_each_member's_sign": {"agree": 3, "disagree": 0}, "on_each_pair's_order": {"agree": 2, "disagree": 0, "too_close_to_tell": 1}}, "PBE0-D3(BJ) against ωB97M-V": {"on_each_member's_sign": {"agree": 3, "disagree": 0}, "on_each_pair's_order": {"agree": 3, "disagree": 0}, "mean_difference": -0.1, "mean_absolute_difference_as_percent_of_the_mean_size": 2.7, "mean_absolute_difference_in_changes_between_members_as_percent_of_their_mean_size": 23.7}, "r²SCAN-D4 against ωB97M-V": {"on_each_member's_sign": {"agree": 3, "disagree": 0}, "on_each_pair's_order": {"agree": 2, "disagree": 0, "too_close_to_tell": 1}, "mean_difference": -0.0433, "mean_absolute_difference_as_percent_of_the_mean_size": 3.8, "mean_absolute_difference_in_changes_between_members_as_percent_of_their_mean_size": 62.7}, "B2GP-PLYP-D3(BJ) against ωB97M-V": {"on_each_member's_sign": {"agree": 3, "disagree": 0}, "on_each_pair's_order": {"agree": 2, "disagree": 0, "too_close_to_tell": 1}, "mean_difference": 0.0567, "mean_absolute_difference_as_percent_of_the_mean_size": 2.0, "mean_absolute_difference_in_changes_between_members_as_percent_of_their_mean_size": 25.4}, "CCSD(T) against ωB97M-V": {"on_each_member's_sign": {"agree": 3, "disagree": 0}, "on_each_pair's_order": {"agree": 2, "disagree": 0, "too_close_to_tell": 1}, "mean_difference": 0.0, "mean_absolute_difference_as_percent_of_the_mean_size": 1.6, "mean_absolute_difference_in_changes_between_members_as_percent_of_their_mean_size": 30.5}}}]}